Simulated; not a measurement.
{"formula": "Zn4MnTe5", "space_group": "I-4", "property": "Bader charges", "method": {"name": "r²SCAN+rVV10, with Bader's analysis of the density", "program": "our DFT code", "known_error": "In our tests on over 100 crystals, our DFT code's and VASP's mean charges of an element differed by 0.01 e in the median, and by about 0.3 e at most, in perchlorates, where our DFT code's match a calculation with all the electrons."}, "notes": ["Sites are numbered by element in the order of the structure's list, and are given only where an element's atoms differ by 0.05 e or more.", "A Bader charge is not an oxidation state: in a salt it's usually smaller, and in an alloy it also counts how the atoms share the space.", "Our own script averages the atoms' charges, and gives any maximum of the density on a bond between two like atoms of a non-metal or metalloid to those atoms.", "The values leave out spin–orbit coupling.", "The remaining notes are on the crystal's structure and ground state.", "Without a U, the gap in r²SCAN+rVV10 of a compound with moments on an open d shell can be several times too narrow.", "With spin–orbit coupling a gap in r²SCAN+rVV10 is usually too narrow, so it needn't be nearer the real one than the gap without.", "r²SCAN+rVV10 can choose the wrong magnetic order, or give one to a crystal that really has none."], "caution": "The crystal's structure or ground state is in some doubt; see the notes after the results.", "structure": {"cell": {"a": 9.679, "c": 6.128}, "sites": [["Zn", "8g", 0.0999, 0.3022, 0.5005], ["Mn", "2a", 0, 0, 0], ["Te", "2c", 0, 0.5, 0.25], ["Te", "8g", 0.1025, 0.7964, 0.7428]], "relaxed_in": "r²SCAN+rVV10", "starting_structure": "a calculated one, made by putting other elements into a structure from the Materials Project or the Crystallography Open Database and relaxing it with the learned potential PET-OMat"}, "values": {"mean_charges_e": {"Zn": 0.6, "Mn": 0.96, "Te": -0.67}, "charges_of_unlike_sites_e": {"Te1": -0.59, "Te2": -0.69}, "mean_basin_volumes_Å3": {"Zn": 16.9, "Mn": 17.1, "Te": 40.5}}, "ground_state": {"method": "r²SCAN+rVV10", "program": "our DFT code", "energy_above_hull_meV_per_atom": 13, "magnetic_order": "antiferromagnetic"}, "notes_on_the_results": {"notes": ["The remaining notes are on the crystal's structure and ground state.", "The ground state's band edges weren't searched for again with spin–orbit coupling, so its gap with that may be too wide."]}, "run_times": {"this_property": ["Our DFT code, r²SCAN+rVV10 single point with Bader charges (20 atoms, 80 k-points, spin-polarised): 50 s on 16 vCPUs (AMD EPYC)."]}}